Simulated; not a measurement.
{"material": "GaN with Zn on 4.17% of the cation sites and O on 4.17% of the anion sites, stress-free", "series": ["Wurtzites with 2 Zn on cation sites and 2 O on anion sites, in a cell of 48 formula units, stress-free: the host changes", "GaN with 2 X on cation sites and 2 O on anion sites, in a cell of 48 formula units, stress-free: the element X changes", "GaN with n Zn on cation sites and n O on anion sites, in a cell of 48 formula units, stress-free: the number n changes"], "method": "Plane-wave PAW DFT in our DFT code, with static nuclei, in a neutral periodic cell of 48 formula units, Ga46Zn2N46O2. Structures were searched with the learned potential PET-MAD, which also proposed the steps, and relaxed on r²SCAN+rVV10's forces at the k-point (¼, ¼, ¼). Values in r²SCAN, PBEsol and LDA are each relaxed again in that functional, on its own lattice, and HSE06's are single points on the r²SCAN+rVV10 structures. Energies, gaps and charges are taken on four k-points that include Γ, after a search for lower electronic states, which also tries spin in the main method, and in the others if the gap is narrow. A gap is between the last filled and the first empty level there, a defect's included. The smooth cutoff is centred at 570 eV, or 510 eV in HSE06. The cell's size and c/a are free, and it keeps its hexagonal shape. The cations are in one fixed quasi-random arrangement. Coordinations are Hoppe's effective ones, with their weighted bond lengths. The dopants' and vacancies' sites aren't searched again in the reversed state, so it can differ in energy. Uniform reversal is a climbing elastic band on which the columns of atoms along c are held in step. The atoms are otherwise free. A barrier is its top over the starting state. That top wasn't tested for a second unstable direction, so a lower way may lie beside it. The polarisation is half the charge that a reversal moves along c, by Berry phases. Those phases, and the images' and the reversed state's energies, are at (¼, ¼, ¼). The steepest slope is the field along c at which the band's own path would run downhill throughout. Nothing is relaxed in a field, so it only estimates the intrinsic coercive field. Real films switch by nuclei and moving walls, at lower fields. The free path holds no atoms, and its barrier depends on the cell's size. It was searched with PET-MAD, on which its way between the saddles rests. The other methods have only the saddle that is highest in the main one.", "known_errors": ["The checks against measurements give mean differences, for r²SCAN+rVV10 unless another method is named. Our marks were set beforehand. A value's is in brackets, and changes between compositions or stresses have to be within 50% of their size, with 80% going the right way.", "The polarisation, against the remanent one of AlScN, AlBN, AlYN, AlGdN, GaScN and ZnMgO films: 7% off on 15 values (mark 10%); the changes are 37% off; 6 of 6 go the right way. This met our marks.", "The steepest slope of a uniform reversal's energy against its polarisation, in stress-free cells, against alloy films' coercive fields: 4.0 times as large on 9 values (mark 50%). This missed our marks. In clamped AlScN it's 6 times. Films switch by nuclei and moving walls.", "That slope's relative changes, against those of coercive fields: the changes are 39% off; 12 of 14 go the right way. This met our marks.", "Barriers have no measured values. Other dopants weren't checked, nor the effects of vacancies.", "VASP's r²SCAN+rVV10 differs by 1% on 6 barriers (of 228 meV per formula unit on average).", "In undoped crystals, on 24 barriers (of 409 meV per formula unit on average), the differences from the RPA are 3% for r²SCAN+rVV10, 4% for r²SCAN, 8% for PBEsol, 4% for LDA and 2% for HSE06.", "The free path is searched twice, the second time harder, and the lower sound one is kept. ", "Our DFT code warns that the Berry phases' mesh is coarse, but 2×2×4 k-points changed 7 polarisations by 0.2% at most.", "Another quasi-random arrangement of the dopants changed 12 uniform barriers by 4% on average, and 19 meV per formula unit at most."], "starting_state": {"r²SCAN+rVV10": {"a_A": 3.18, "c_A": 5.177, "c_over_a": 1.628, "mean_u": 0.3766, "least_and_most_buckling_of_a_column_A": [0.62, 0.66], "volume_per_cation_site_A3": 22.67, "by_element": {"Ga": {"coordination": 4.0, "bond_A": 1.942, "bader_charge_e": 1.67}, "Zn": {"coordination": 3.8, "bond_A": 2.005, "bader_charge_e": 1.14}, "N": {"coordination": 4.0, "bond_A": 1.942, "bader_charge_e": -1.67}, "O": {"coordination": 3.8, "bond_A": 1.996, "bader_charge_e": -1.34}}}, "gap_eV": {"r²SCAN+rVV10": 2.21, "HSE06": 3.12}}, "uniform_reversal": {"by the layered hexagonal structure": {"motion": "Each buckled layer flattens, and buckles the other way.", "barrier_meV_per_formula_unit": {"r²SCAN+rVV10": 462.5, "r²SCAN": 468.1, "PBEsol": 442.3, "LDA": 460.1, "HSE06": 462.9}, "polarisation_uC_per_cm2": {"r²SCAN+rVV10": 131.9, "r²SCAN": 131.3, "PBEsol": 131.5, "LDA": 134.3}, "steepest_slope_as_a_field_there_and_back_MV_per_cm": {"r²SCAN+rVV10": [39.5, 39.5], "r²SCAN": [38.2, 38.0], "PBEsol": [38.1, 38.0], "LDA": [40.0, 40.0]}, "reversed_state's_energy_meV_per_formula_unit": {"r²SCAN+rVV10": -0.1, "r²SCAN": -0.1, "PBEsol": -0.1, "LDA": -0.1}, "r²SCAN+rVV10": {"anions'_mean_travel_against_the_cations_A": 1.278, "effective_charge_of_an_anion_over_that_travel_e": -2.92, "images": {"charge_switched_uC_per_cm2": [0.0, 6.4, 16.5, 33.7, 60.8, 94.6, 132.3, 169.2, 202.1, 228.5, 246.5, 257.2, 263.9], "energy_meV_per_formula_unit": [0.0, 22.0, 78.5, 168.7, 296.0, 414.3, 463.2, 415.8, 301.2, 177.1, 83.2, 23.0, -0.1], "largest_force_left_eV_per_A": 0.05}}, "top": {"r²SCAN+rVV10": {"a_A": 3.304, "c_A": 4.705, "c_over_a": 1.424, "mean_u": 0.5001, "least_and_most_buckling_of_a_column_A": [0.0, 0.0], "volume_per_cation_site_A3": 22.24, "by_element": {"Ga": {"coordination": 3.5, "bond_A": 1.935, "bader_charge_e": 1.71}, "Zn": {"coordination": 3.4, "bond_A": 1.992, "bader_charge_e": 1.19}, "N": {"coordination": 3.5, "bond_A": 1.937, "bader_charge_e": -1.7}, "O": {"coordination": 3.1, "bond_A": 1.939, "bader_charge_e": -1.36}}}, "gap_eV": {"r²SCAN+rVV10": 1.83, "HSE06": 2.68}}}}, "lowest_free_path_found": {"search": "PET-MAD relaxed 10 paths, towards 1 reversed state. The one that was kept, by its r²SCAN+rVV10 top, began as the route by the layered hexagonal structure, taken by single columns. It has 21 high summits in PET-MAD, of which r²SCAN+rVV10 refined 1.", "barrier_meV_per_formula_unit": {"r²SCAN+rVV10": 117.9, "r²SCAN": 111.5, "PBEsol": 110.3, "LDA": 118.1, "HSE06": 107.5}, "r²SCAN+rVV10": {"barrier_eV_per_cell": 5.66, "barrier_over_the_lowest_uniform_one": 0.25, "columns_at_the_top": {"under a fifth of the way": 8, "on their way": 1, "over four fifths of the way": 15}}, "top": {"r²SCAN+rVV10": {"a_A": 3.193, "c_A": 5.263, "c_over_a": 1.648, "mean_u": 0.5387, "least_and_most_buckling_of_a_column_A": [-0.68, 0.69], "volume_per_cation_site_A3": 23.24, "by_element": {"Ga": {"coordination": 3.9, "bond_A": 1.939, "bader_charge_e": 1.68}, "Zn": {"coordination": 3.9, "bond_A": 2.003, "bader_charge_e": 1.15}, "N": {"coordination": 3.9, "bond_A": 1.939, "bader_charge_e": -1.67}, "O": {"coordination": 3.9, "bond_A": 1.999, "bader_charge_e": -1.35}}}, "gap_eV": {"r²SCAN+rVV10": 2.01, "HSE06": 2.91}}}, "changes": {"from": "GaN, stress-free", "the barrier to uniform reversal by the layered hexagonal structure, in meV per formula unit": {"r²SCAN+rVV10": -27.7, "r²SCAN": -27.3, "PBEsol": -25.8, "LDA": -26.9, "HSE06": -26.8, "methods_agree_on_the_sign": "yes"}, "the barrier on the lowest free path found, in meV per formula unit": {"r²SCAN+rVV10": -8.3, "r²SCAN": -8.5, "PBEsol": -8.2, "LDA": -8.5, "HSE06": -8.9, "methods_agree_on_the_sign": "yes"}, "the polarisation that reverses by the layered hexagonal structure, in μC/cm²": {"r²SCAN+rVV10": -2.3, "r²SCAN": -2.2, "PBEsol": -2.2, "LDA": -2.3, "methods_agree_on_the_sign": "yes"}}, "r²SCAN+rVV10_structure_at_the_top_by_the_layered_hexagonal_structure": {"cell_A": [[9.912, 0.0, 0.0], [0.0, 11.446, 0.0], [0.0, 0.0, 9.411]], "fractional_positions": {"Ga": "0.0017 0.9993 0.9713; 0.1681 0.2500 0.9677; 0.0014 0.1669 0.2185; 0.1674 0.4166 0.2185; 0.0002 0.9996 0.4673; 0.1663 0.2516 0.4706; 0.0004 0.1666 0.7198; 0.1668 0.4172 0.7197; 0.9995 0.4993 0.9711; 0.1673 0.7512 0.9714; 0.0020 0.6653 0.2169; 0.1689 0.9171 0.2270; 0.9988 0.4992 0.4668; 0.1646 0.7483 0.4671; 0.0025 0.6653 0.7210; 0.1676 0.9161 0.7116; 0.3296 0.0024 0.9673; 0.4988 0.2495 0.9684; 0.3331 0.1666 0.2274; 0.4998 0.4157 0.2172; 0.5005 0.2530 0.4697; 0.3339 0.1663 0.7108; 0.5016 0.4173 0.7208; 0.3340 0.5004 0.9684; 0.5015 0.7477 0.9766; 0.3327 0.6670 0.2220; 0.4969 0.9184 0.2056; 0.3336 0.4997 0.4698; 0.5015 0.7477 0.4620; 0.3341 0.6673 0.7165; 0.4992 0.9157 0.7333; 0.6685 0.0005 0.9715; 0.8336 0.2489 0.9675; 0.6658 0.1671 0.2211; 0.8335 0.4135 0.2175; 0.6684 0.0006 0.4669; 0.8340 0.2496 0.4707; 0.6662 0.1667 0.7171; 0.8318 0.4170 0.7205; 0.6673 0.5006 0.9772; 0.8328 0.7503 0.9549; 0.8342 0.9192 0.2214; 0.6681 0.5006 0.4605; 0.8339 0.7491 0.4830; 0.6634 0.6650 0.7170; 0.8339 0.9190 0.7172", "Zn": "0.3311 0.0017 0.4709; 0.6644 0.6658 0.2206", "N": "0.0019 0.0002 0.2199; 0.1667 0.2506 0.2202; 0.0001 0.1662 0.4701; 0.1659 0.4184 0.4704; 0.9992 0.9997 0.7189; 0.1666 0.2503 0.7182; 0.0008 0.1661 0.9683; 0.1667 0.4172 0.9679; 0.9993 0.4987 0.2178; 0.1665 0.7506 0.2181; 0.9972 0.6657 0.4594; 0.1628 0.9130 0.4718; 0.9993 0.5007 0.7203; 0.1661 0.7486 0.7205; 0.9982 0.6673 0.9786; 0.1656 0.9160 0.9669; 0.3330 0.0012 0.2098; 0.4998 0.2492 0.2187; 0.3343 0.1720 0.4703; 0.5010 0.4190 0.4680; 0.3346 0.9995 0.7285; 0.5006 0.2504 0.7197; 0.3332 0.1682 0.9681; 0.5003 0.4167 0.9702; 0.3334 0.5004 0.2182; 0.4959 0.7549 0.2302; 0.3321 0.6666 0.4690; 0.3341 0.5004 0.7202; 0.4989 0.7521 0.7084; 0.3347 0.6676 0.9696; 0.5018 0.9158 0.9692; 0.6640 0.9992 0.2281; 0.8338 0.2473 0.2182; 0.6662 0.1671 0.4702; 0.8334 0.4156 0.4696; 0.6661 0.9984 0.7104; 0.8333 0.2496 0.7200; 0.6664 0.1652 0.9681; 0.8335 0.4156 0.9685; 0.6681 0.4956 0.2172; 0.6695 0.6669 0.4782; 0.8332 0.9142 0.4595; 0.6669 0.4994 0.7206; 0.8357 0.7513 0.7205; 0.6672 0.6677 0.9595; 0.8329 0.9159 0.9793", "O": "0.5057 0.9145 0.4700; 0.8390 0.7532 0.2177"}}, "run_times": ["one route's r²SCAN+rVV10 relaxations and elastic bands in our DFT code, with starts and steps from PET-MAD (96 atoms): 525 s on 8 vCPUs (AMD EPYC).", "a search for paths with PET-MAD, and its r²SCAN+rVV10 saddles in our DFT code, 2 runs (96 atoms): 3,419 to 5,520 s each on 16 vCPUs (Intel Xeon).", "r²SCAN+rVV10 single points in our DFT code, with a search for lower electronic states and Bader charges (96 atoms): 741 s on 8 vCPUs (Intel Xeon).", "the phases, bands and saddle relaxed again in r²SCAN, in our DFT code, with steps from PET-MAD (96 atoms): 902 s on 8 vCPUs (Intel Xeon).", "r²SCAN single points in our DFT code, with a search for lower electronic states (96 atoms): 176 s on 8 vCPUs (Intel Xeon).", "the phases, bands and saddle relaxed again in PBEsol, in our DFT code, with steps from PET-MAD (96 atoms): 1,931 s on 8 vCPUs (Intel Xeon).", "PBEsol single points in our DFT code, with a search for lower electronic states (96 atoms): 292 s on 8 vCPUs (Intel Xeon).", "the phases, bands and saddle relaxed again in LDA, in our DFT code, with steps from PET-MAD (96 atoms): 571 s on 8 vCPUs (Intel Xeon).", "LDA single points in our DFT code, with a search for lower electronic states (96 atoms): 287 s on 8 vCPUs (Intel Xeon).", "HSE06 single points in our DFT code, with a search for lower electronic states (96 atoms): 58 s on one H100.", "r²SCAN+rVV10 single points in our DFT code, with a search for lower electronic states and Berry phases (96 atoms): 143 s on 8 vCPUs (AMD EPYC).", "r²SCAN single points in our DFT code, with a search for lower electronic states and Berry phases (96 atoms): 263 s on 8 vCPUs (Intel Xeon).", "PBEsol single points in our DFT code, with a search for lower electronic states and Berry phases (96 atoms): 246 s on 8 vCPUs (Intel Xeon).", "LDA single points in our DFT code, with a search for lower electronic states and Berry phases (96 atoms): 135 s on 8 vCPUs (AMD EPYC)."]}